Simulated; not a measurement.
{"formula": "MnRu6Ga5", "space_group": "Cmmm", "property": "orbital make-up of the electronic states", "method": {"name": "r²SCAN, with Löwdin's projections of the states", "program": "our DFT code", "known_error": "In our tests on 61 crystals, our DFT code and VASP agreed within 0.05 eV on a centre and 1 point on a share nine times in ten, but another choice of orbitals often changes a share by 10 to 60% of itself, and typically moves a centre by 0.1 eV, or by 0.3 for an early metal's d and 0.7 for a metal's p."}, "notes": ["Our DFT code projects the states on free atoms' orbitals, made orthogonal by Löwdin's method, and our own script averages over energy, so counts and shares are approximate.", "A shell's centre is the mean energy of the middle 80% of its filled states, over all its element's atoms, and its marks are the means around their 10% and 90% points. Its count includes its share of the bonds, so a formally empty shell has one too.", "Energies are from the Fermi level, and states are counted down to −12 eV, or −17 for Ga 4s and Ga 4p. A shell may have gaps between its marks, so its centre is a mean and needn't be a level. Weight in a distant band can pull a mark far out, and the centre too.", "Densities of states are of both spins, and are converged to about 5%, except beside narrow peaks and in dips. Those at the Fermi level are averaged over about 0.1 eV, so beside a steep edge they take in its tail.", "The rest of the states lies in shells that aren't named, such as most elements' outer s, or in no orbital, as between the atoms. Most metals' empty p shells aren't projected on, so their neighbours' counts and shares take in part of that weight.", "The remaining notes are on the crystal's structure and ground state.", "r²SCAN can give a metal moments that are too large, or that the real one lacks, and can choose the wrong order."], "values": {"filled_shells": {"Mn 3d": {"electrons_per_atom": 5.5, "centre_eV": -2.74, "lower_mark_eV": -4.5, "upper_mark_eV": -1.1}, "Ru 4d": {"electrons_per_atom": 7.5, "centre_eV": -2.21, "lower_mark_eV": -5.0, "upper_mark_eV": -0.5}, "Ga 4s": {"electrons_per_atom": 1.0, "centre_eV": -7.45, "lower_mark_eV": -9.5, "upper_mark_eV": -4.1}, "Ga 4p": {"electrons_per_atom": 2.1, "centre_eV": -3.89, "lower_mark_eV": -7.7, "upper_mark_eV": -1.2}}, "states_at_the_fermi_level_per_eV_per_atom": 0.74, "mean_states_per_eV_per_atom_in_ranges_from_the_fermi_level": {"−1.5 to 0 eV": 1.11, "−0.3 to 0 eV": 0.84, "0 to 0.3 eV": 0.54, "0 to 1.5 eV": 0.35}, "shares_at_the_fermi_level_percent": {"Ru 4d": 85, "Ga 4p": 7, "Mn 3d": 4, "Ga 4s": 1, "the rest": 4}, "states_at_the_fermi_level_per_eV_per_atom_of_its_element": {"Mn 3d": 0.35, "Ru 4d": 1.25, "Ga 4s": 0.014, "Ga 4p": 0.13}}, "structure": {"cell": {"a": 4.23, "b": 12.697, "c": 5.992}, "sites": [["Mn", "2a", 0, 0, 0], ["Ru", "4l", 0, 0.5, 0.251], ["Ru", "8n", 0, 0.1669, 0.2499], ["Ga", "2d", 0, 0, 0.5], ["Ga", "4i", 0, 0.3365, 0], ["Ga", "4j", 0, 0.3345, 0.5]], "relaxed_in": "r²SCAN", "starting_structure": "a calculated one from the Alexandria database"}, "ground_state": {"method": "r²SCAN", "program": "our DFT code", "energy_above_hull_meV_per_atom": 0, "magnetic_order": "antiferromagnetic"}, "notes_on_the_results": {"notes": ["Within 1.5 eV of the Fermi level the density of states, per eV and atom and averaged over about 0.1 eV, is highest (1.32) at −1.10 eV. It stays above half of that from −2.38 to +0.08 eV, which reaches beyond those 1.5 eV. Within 1.5 eV of the Fermi level it is lowest (0.19) at +1.35 eV."]}, "run_times": {"this_property": ["Our DFT code, r²SCAN single point with density of states (24 atoms, 180 k-points, 968-point k-mesh for the density of states, spin-polarised): 8.2 min on 16 vCPUs (AMD EPYC)."]}}